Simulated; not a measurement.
{"formula": "C28H24CoN6O8", "space_group": "P-1", "property": "band gap", "method": {"name": "HSE06, without phonons or spin–orbit coupling", "program": "dft", "known_error": "In our tests on 44 magnetic insulators of 3d metals, HSE06 missed the measured gap, mostly an edge of absorption, by 0.7 eV on average, and was usually too wide."}, "notes": ["The least direct gap is taken within one spin.", "Excitations within a partly filled d shell can absorb light far below this gap.", "Coordinates of k are in the reciprocal axes of the conventional cell.", "The remaining notes are on the crystal's structure and ground state.", "r²SCAN+rVV10 can choose the wrong magnetic order, or give one to a crystal that really has none."], "caution": "The crystal's structure or ground state is in some doubt; see the notes after the results.", "structure": {"cell": {"a": 7.674, "b": 9.751, "c": 9.748, "alpha": 76.75, "beta": 82.24, "gamma": 71.5}, "sites": [["N", "2i", 0.0036, 0.2155, 0.9138], ["N", "2i", 0.3518, 0.5596, 0.8558], ["N", "2i", 0.4337, 0.6892, 0.3699], ["H", "2i", 0.0311, 0.6088, 0.7531], ["H", "2i", 0.0651, 0.8025, 0.4935], ["H", "2i", 0.1279, 0.276, 0.6394], ["H", "2i", 0.2381, 0.4666, 0.2811], ["H", "2i", 0.2457, 0.722, 0.1769], ["H", "2i", 0.2562, 0.1721, 0.9928], ["H", "2i", 0.2396, 0.8893, 0.834], ["H", "2i", 0.2599, 0.6405, 0.7938], ["H", "2i", 0.3652, 0.8409, 0.9628], ["H", "2i", 0.4011, 0.0542, 0.2214], ["H", "2i", 0.4465, 0.5905, 0.8963], ["H", "2i", 0.4069, 0.8627, 0.6474], ["Co", "1a", 0, 0, 0], ["C", "2i", 0.025, 0.4981, 0.7987], ["C", "2i", 0.0346, 0.09, 0.2658], ["C", "2i", 0.0793, 0.1834, 0.4737], ["C", "2i", 0.126, 0.5429, 0.2205], ["C", "2i", 0.1321, 0.6851, 0.1613], ["C", "2i", 0.1491, 0.2551, 0.9321], ["C", "2i", 0.1559, 0.1228, 0.3545], ["C", "2i", 0.1662, 0.3952, 0.8768], ["C", "2i", 0.1861, 0.2284, 0.5476], ["C", "2i", 0.3301, 0.4278, 0.9122], ["C", "2i", 0.3416, 0.104, 0.312], ["C", "2i", 0.3705, 0.2148, 0.501], ["C", "2i", 0.4489, 0.1508, 0.3839], ["C", "2i", 0.4789, 0.2669, 0.5728], ["O", "2i", 0.1097, 0.0039, 0.1816], ["O", "2i", 0.1357, 0.844, 0.722], ["O", "2i", 0.2731, 0.9242, 0.9125], ["O", "2i", 0.438, 0.334, 0.9963]], "relaxed_in": "r²SCAN+rVV10", "starting_structure": "a measured one from the Crystallography Open Database"}, "values": {"band_gap_eV": 3.51, "gap_type": "indirect, but nearly direct", "valence_top_at": "zone-boundary point k = (0.5, 0.5, 0.5)", "conduction_bottom_at": "Γ", "least_direct_gap_eV": 3.52, "least_direct_gap_at": "zone-boundary point k = (0, 0.5, 0.5)"}, "ground_state": {"method": "r²SCAN+rVV10", "program": "dft", "energy_above_hull_meV_per_atom": 199, "band_gap_eV": 1.71, "magnetic_order": "ferromagnetic", "kind_of_order_is_decided_in_this_method": false}, "notes_on_the_results": {"notes": ["Both edges belong to the majority spin.", "The remaining notes are on the crystal's structure and ground state.", "Its volume ends 7% smaller than in the measured structure from which it began. The calculation leaves out thermal and zero-point expansion.", "The magnetic order is undecided, since the lowest states are too close to rank with confidence. The spins lie 7.7 Å or more apart and hardly couple, so they would be paramagnetic at all but the lowest temperatures.", "With one of its ions in another spin state, the crystal lies about as low, and the real one may be in that state."]}, "run_times": {"this_property": ["HSE06 single point with band energies (67 atoms, 12 k-points, bands at 6 k-points, spin-polarised): 2.4 min on 32 vCPUs (Intel Xeon)."]}}